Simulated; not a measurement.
{"series": "The coherent twin boundary on (1 1 1) in zinc-blende BN, by normal strain", "what_changes": "the normal strain", "about": "These values are gathered from the members' own records, and the series may have further members that aren't given here. A pair of members is compared in the methods that have both. The methods disagree on it if two put it in opposite orders, each by more than any stated margin, and it's otherwise too close to tell if one is within that margin. Signs are counted likewise. A percentage is null where the mean size is within the margin. Agreement between methods doesn't show that they're right.", "quantities": [{"quantity": "the fault's energy, in mJ/m²", "methods_and_checks": [{"for": ["−3% of normal strain", "+3% of normal strain"], "about": "r²SCAN relaxed a member in the DFT code, with plane waves and PAW, and any other functional is a single point on that structure, scaled to its own volume but for HSE06 and TASK. The strain lies along the normal, with the plane's lattice held. Every functional's energy is at r²SCAN's constant normal stress, and counts the work done against that, which is most of the strain's effect, so their agreement on it says little. Against measured intrinsic, I2 and single Shockley faults in 20 semiconductors, the median error was 10% (6 mJ/m²) in r²SCAN, 11% in HSE06, 18% in PBEsol and 29% in LDA. r²SCAN missed by a factor of 1.7 to 4.6 in ZnO, where it was low, and in GaN, InN, BeO, ZnS and ZnSe, where it was high. Other stackings' energies weren't checked. The effect of strain or of carriers hasn't been checked against measurements."}, {"for": ["none"], "about": "r²SCAN relaxed a member in the DFT code, with plane waves and PAW, and any other functional is a single point on that structure, scaled to its own volume but for HSE06 and TASK. Against measured intrinsic, I2 and single Shockley faults in 20 semiconductors, the median error was 10% (6 mJ/m²) in r²SCAN, 11% in HSE06, 18% in PBEsol and 29% in LDA. r²SCAN missed by a factor of 1.7 to 4.6 in ZnO, where it was low, and in GaN, InN, BeO, ZnS and ZnSe, where it was high. Other stackings' energies weren't checked."}], "members": [{"member": "−3% of normal strain", "r2SCAN": 160.0, "HSE06": 159.0, "PBEsol": 143.0, "LDA": 151.0}, {"member": "none", "r2SCAN": 93.8, "HSE06": 95.0, "PBEsol": 77.2, "LDA": 83.6}, {"member": "+3% of normal strain", "r2SCAN": 45.7, "HSE06": 48.1, "PBEsol": 30.1, "LDA": 35.0}], "agreement": {"margin": 2.0, "all methods": {"on_each_member's_sign": {"agree": 3, "disagree": 0}, "on_each_pair's_order": {"agree": 3, "disagree": 0}}, "HSE06 against r2SCAN": {"on_each_member's_sign": {"agree": 3, "disagree": 0}, "on_each_pair's_order": {"agree": 3, "disagree": 0}, "mean_difference": 0.867, "mean_absolute_difference_as_percent_of_the_mean_size": 1.5, "mean_absolute_difference_in_changes_between_members_as_percent_of_their_mean_size": 3.0}, "PBEsol against r2SCAN": {"on_each_member's_sign": {"agree": 3, "disagree": 0}, "on_each_pair's_order": {"agree": 3, "disagree": 0}, "mean_difference": -16.4, "mean_absolute_difference_as_percent_of_the_mean_size": 16.4, "mean_absolute_difference_in_changes_between_members_as_percent_of_their_mean_size": 1.2}, "LDA against r2SCAN": {"on_each_member's_sign": {"agree": 3, "disagree": 0}, "on_each_pair's_order": {"agree": 3, "disagree": 0}, "mean_difference": -9.97, "mean_absolute_difference_as_percent_of_the_mean_size": 10.0, "mean_absolute_difference_in_changes_between_members_as_percent_of_their_mean_size": 1.5}}}, {"quantity": "the narrowing of the gap in the repeated cell, in eV", "methods_and_checks": [{"for": ["−3% of normal strain", "+3% of normal strain"], "about": "Repeating the fault confines an edge that it doesn't bind, which lessens a narrowing or makes it negative. A lone fault has no such part. r²SCAN relaxed a member in the DFT code, with plane waves and PAW, and any other functional is a single point on that structure, scaled to its own volume but for HSE06 and TASK. Against 12 measured falls of an exciton's energy at stacking faults, HSE06's narrowing had a median error of 23% (0.03 eV). It was within 15% for six of seven faults in 4H-SiC and 78% too large for the (4,1) fault, and 31 to 52% too small in GaN, ZnO and GaAs. Other boundaries' levels weren't checked. Cells half as long again moved five narrowings by 0.02 eV (14%) on average, and more than doubled 3C-SiC's, which is polar. The effect of strain or of carriers hasn't been checked against measurements."}, {"for": ["none"], "about": "Repeating the fault confines an edge that it doesn't bind, which lessens a narrowing or makes it negative. A lone fault has no such part. r²SCAN relaxed a member in the DFT code, with plane waves and PAW, and any other functional is a single point on that structure, scaled to its own volume but for HSE06 and TASK. Against 12 measured falls of an exciton's energy at stacking faults, HSE06's narrowing had a median error of 23% (0.03 eV). It was within 15% for six of seven faults in 4H-SiC and 78% too large for the (4,1) fault, and 31 to 52% too small in GaN, ZnO and GaAs. Other boundaries' levels weren't checked. Cells half as long again moved five narrowings by 0.02 eV (14%) on average, and more than doubled 3C-SiC's, which is polar."}], "members": [{"member": "−3% of normal strain", "HSE06": -0.068, "r2SCAN": -0.067, "TASK": -0.069}, {"member": "none", "HSE06": -0.045, "r2SCAN": -0.044, "TASK": -0.047}, {"member": "+3% of normal strain", "HSE06": -0.051, "r2SCAN": -0.051, "TASK": -0.053}], "agreement": {"margin": 0.01, "all methods": {"on_each_member's_sign": {"agree": 3, "disagree": 0}, "on_each_pair's_order": {"agree": 2, "disagree": 0, "too_close_to_tell": 1}}, "r2SCAN against HSE06": {"on_each_member's_sign": {"agree": 3, "disagree": 0}, "on_each_pair's_order": {"agree": 2, "disagree": 0, "too_close_to_tell": 1}, "mean_difference": 0.000667, "mean_absolute_difference_as_percent_of_the_mean_size": 1.2, "mean_absolute_difference_in_changes_between_members_as_percent_of_their_mean_size": 4.3}, "TASK against HSE06": {"on_each_member's_sign": {"agree": 3, "disagree": 0}, "on_each_pair's_order": {"agree": 2, "disagree": 0, "too_close_to_tell": 1}, "mean_difference": -0.00167, "mean_absolute_difference_as_percent_of_the_mean_size": 3.0, "mean_absolute_difference_in_changes_between_members_as_percent_of_their_mean_size": 4.3}}}]}